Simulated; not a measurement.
{"formula": "WMo2O8", "space_group": "P-3m1", "property": "magnetic ground state among collinear orders", "method": {"name": "r²SCAN+rVV10", "program": "dft", "known_error": "On oxides and halides that come out as metals without a U in our tests, it told rightly whether a magnet has a net moment or is an antiferromagnet in 25 of 44, and gave moments to 32 of 38 that have no magnetic order. Its competing phases and elements may have used any of our builds. Put on one zero, their energies agreed within 0.13 meV per atom in nine of ten, but about one magnetic run in fifty ended in another state."}, "notes": ["The values leave out spin–orbit coupling."], "caution": "Some of these results are doubtful; see the notes after them.", "values": {"magnetic_order": "none", "kind_of_order_is_decided_in_this_method": true, "net_moment_μB_per_formula_unit": 0.0, "list_of_orders": [{"order": "parallel spins", "energy_meV_per_magnetic_atom": -8.2}, {"order": "no moments", "energy_meV_per_magnetic_atom": 0}]}, "structure": {"cell": {"a": 5.637, "c": 6.023}, "sites": [["W", "1a", 0, 0, 0], ["Mo", "2d", "1/3", "2/3", 0.2988], ["O", "2d", "1/3", "2/3", 0.5831], ["O", "6i", 0.1619, 0.8381, 0.1824]], "relaxed_in": "r²SCAN+rVV10", "starting_structure": "a calculated one from the Open Quantum Materials Database"}, "ground_state": {"method": "r²SCAN+rVV10", "program": "dft", "energy_above_hull_meV_per_atom": 135}, "notes_on_the_results": {"notes": ["By their coarse meshes of k-points, the list's energies can be several meV off.", "This is the lowest state found from seven collinear starts. The list's distances and energies, per W, are from rougher runs with fewer k-points, on the structure relaxed from parallel spins. With the two compared states relaxed and with the full k-points, the lowest of them loses its moments."]}}